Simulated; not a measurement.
{"title": "Electromigration: the electrons' wind on dissolved Rh as it jumps into a vacancy of W", "method": "Plane-wave PAW DFT, at 570 eV with a Fermi–Dirac smearing of 0.1 eV and no spin–orbit coupling, in a cell of 64 sites at the cold lattice. r²SCAN relaxed this named jump's ends, from shaken starts, and its path, by a nudged elastic band of five images, and searched its start and top for lower electronic states. Other routes through the crystal weren't searched here. On a spline through that band, and with no further relaxation, 9 images (half of them by symmetry) gave self-consistent Hamiltonians on 5×5×5 k-points, which the program projected on s, p and d orbitals on 2×2×2. The highest energy is that of a parabola through the top three. The wind is from our own script, and not from that program. It sets each Hamiltonian into the infinite crystal, solves for the scattered waves at the Fermi level (broadened by 0.06 eV) to all orders, fills them as a current would with one relaxation time for all, and sums their work on the atom and its yielding neighbours. Between images it interpolates the Hamiltonians by a cubic, and takes more points of that wherever the force peaks. PBEsol, RPBE and LAK take the same path, scaled to each one's own volume of the crystal, and start from the same spin state. This is a jump in the bulk, whereas atoms in a thin line mostly move along its boundaries and faces. LAK's energies aren't given.", "our tests": "From cells of 64 sites to ones of 108 or 125, r²SCAN's K changed by 1 to 11% for the own atoms of Al, Cu and Mo, by 9 µΩ·cm (over half of a value near zero) for Rh's, and by 40% for Ni in NiAl. From about 100 sites to twice as many, it changed by 7% for that jump and by 4% for one of Al in CuAl2. Twice as many images changed it by 2% or less for Mn in Cu and Nb in Al3Nb, by 3 and 12 µΩ·cm (17% and nearly all, of values near zero) for Ir in IrAl and Rh in RhSi, and by 6 to 48% for Co in Cu, Rh, Ir, W and Co2Si, whose electronic state seems to switch on the way. A band of 11 images changed it by at most 5% in five crooked jumps, and twice the broadening raised Mo's by 11%. On unrelaxed jumps in PBEsol, a rough second route through the program's own linear response gave the force at the top within about 15% in Cu and Al and 35% in Mo. The single relaxation time is untested, and matters most where electrons and holes nearly cancel.", "lab check": "This method missed its lab check. Against 14 firmly measured effective charges times resistivities, nearly all in noble or simple metals, the main method had the wrong sign in 1 (sodium, whose cold cell distorted), and erred by a factor of 1.7 on average, with a wrong sign counted as tenfold. Against 14 less certain ones it had the wrong sign in 4, and the factor was 3.3. In transition metals its sign was wrong in 3 of 4. Most measurements include the direct force, and laboratories differ severalfold. We found none for Ru, Mo, Rh, Ir, W or a compound.", "host": {"formula": "W", "structure": "bcc", "space group": "Im-3m (229)", "a, b and c in r²SCAN, Å": [3.169, 3.169, 3.169]}, "jump": {"sites": "from the W site to another", "length, Å": 2.74, "in units of a, b and c": [0.5, 0.5, 0.5]}, "result": {"about": "K is the current's work over the whole jump, divided by the jump's length, the charge e and the current density. It's negative where the atom is pushed along the electrons' flow, towards the anode, and K over the metal's resistivity is the wind's part of this jump's effective charge Z*. The field's direct force isn't in it. An element's measured Z* combines all the jumps that carry it through the crystal, and a solute's also has the flow of vacancies around it.", "the wind's coefficient K, in µΩ·cm, for a current along the jump": {"r²SCAN": -430, "PBEsol": -333, "RPBE": -391, "LAK": -596}, "K with the Fermi level 0.05 eV lower and higher, in r²SCAN": [-447, -398], "direction": "As calculated, with the current along the jump, the wind pushes it along the electrons' flow in each method, and their range is 60% of their mean. K's real sign may be the opposite, since this method often had the wrong sign against the few, uncertain measurements in transition metals.", "the size of its mean force at 10 MA/cm², in r²SCAN, eV/µm": 0.43, "the highest energy over the start, with no current, eV": {"r²SCAN": 1.16, "PBEsol": 1.0, "RPBE": 0.95}, "rates": {"about": "The common logarithm of (kT/h) exp(−E/kT), per second, for this jump once the vacancy is there, with the highest energy as E. The prefactor is assumed, so it may be a power of ten or two off. In our tests, larger cells changed such barriers by up to 7%, or by up to about 2.5 powers of ten at 105 °C.", "105 °C": {"r²SCAN": -2.6, "PBEsol": -0.4, "RPBE": 0.2}, "400 °C": {"r²SCAN": 4.5, "PBEsol": 5.7, "RPBE": 6.0}}}, "along the path, in r²SCAN": {"the atom's progress along the jump at each image, Å": [0.03, 0.37, 0.7, 1.03, 1.37, 1.71, 2.05, 2.38, 2.72], "energy at each image, eV": [0.0, 0.19, 0.58, 0.97, 1.16, 0.97, 0.58, 0.19, 0.0], "K in each stretch between images, µΩ·cm": [-520, -594, -323, -320, -320, -322, -594, -520], "its nearest atoms in r²SCAN, Å": {"at the start": ["3 W at 2.74", "3 W at 2.76", "1 W at 2.77", "1 W at 3.10", "2 W at 3.11", "2 W at 3.16", "1 W at 3.17"], "at the top": ["6 W at 2.67"]}, "the whole defect's resistivity, µΩ·cm per at.%": {"by our script, with Ziman's formula, along the jump": {"at the start": 13.9, "at the middle image": 19.4}}}, "series": ["The electrons' wind on dissolved Rh in conductors for wiring", "The electrons' wind on atoms that jump 2.74 Å into a vacancy of W"], "structures, in r²SCAN": {"crystal": {"primitive vectors, Å": [[-1.5845, 1.5845, 1.5845], [1.5845, -1.5845, 1.5845], [1.5845, 1.5845, -1.5845]], "atoms, Å": ["W 0 0 0"], "supercell, in primitive vectors": [[4, 0, 0], [0, 4, 0], [0, 0, 4]]}, "the jump's two sites, Å": [[0.0, 0.0, 0.0], [1.5845, 1.5845, 1.5845]], "the atom and its nearest at the start, from its first site": ["Rh 0.017 0.016 0.016", "W 1.594 -1.576 1.597", "W 1.596 1.596 -1.576", "W -1.577 1.596 1.595", "W 1.602 -1.581 -1.581", "W -1.581 -1.58 1.602", "W -1.58 1.602 -1.582", "W -1.585 -1.585 -1.584", "W 3.12 0.022 0.022", "W 0.021 3.121 0.021", "W 0.02 0.02 3.122", "W -3.148 -0.004 -0.003", "W -0.005 -3.149 -0.003", "W -0.003 -0.004 -3.148", "W 3.148 3.147 0.002", "W 3.148 0.001 3.149", "W 0.002 3.147 3.148"], "the atom and its nearest at the top, from its first site": ["Rh 0.792 0.792 0.792", "W 1.594 1.595 -1.625", "W 3.209 -0.011 -0.009", "W -1.624 1.595 1.594", "W -0.009 -0.01 3.209", "W 1.595 -1.625 1.595", "W -0.011 3.21 -0.01", "W -1.523 -1.522 1.55", "W 3.107 3.106 0.035", "W 3.107 0.036 3.108", "W -1.523 1.549 -1.523", "W 0.035 3.108 3.108", "W 1.549 -1.523 -1.523", "W 1.59 4.744 1.589", "W -0.005 -3.16 -0.004", "W -3.161 -0.006 -0.005", "W 4.745 1.59 1.589", "W 1.59 1.59 4.745", "W -0.005 -0.006 -3.16", "W 3.175 3.176 3.175", "W -1.591 -1.591 -1.59"]}, "run_times": ["r²SCAN relaxation of the perfect crystal (1 atoms): 5 s on 8 vCPUs (AMD EPYC).", "r²SCAN relaxations and nudged elastic band in the DFT code (63 atoms): 8,083 s on 16 vCPUs (Intel Xeon Platinum 8488C).", "r²SCAN single points along a jump, with their models in local orbitals, in the DFT code (63 atoms): 1,186 s on 16 vCPUs (Intel Xeon 6975P-C).", "PBEsol stresses of the perfect crystal, for its volume, in the DFT code (1 atoms): 7 s on 8 vCPUs (AMD EPYC).", "PBEsol single points along a jump, with their models in local orbitals, in the DFT code (63 atoms): 785 s on 16 vCPUs (Intel Xeon 6975P-C).", "RPBE stresses of the perfect crystal, for its volume, in the DFT code (1 atoms): 7 s on 8 vCPUs (AMD EPYC).", "RPBE single points along a jump, with their models in local orbitals, in the DFT code (63 atoms): 616 s on 16 vCPUs (AMD EPYC).", "LAK stresses of the perfect crystal, for its volume, in the DFT code (1 atoms): 7 s on 8 vCPUs (AMD EPYC).", "LAK single points along a jump, with their models in local orbitals, in the DFT code (63 atoms): 1,448 s on 16 vCPUs (Intel Xeon 6975P-C).", "r²SCAN residual resistivity in the DFT code (63 atoms): 127 s on 16 vCPUs (Intel Xeon)."]}